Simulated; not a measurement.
{"formula": "ZnO", "space_group": "Pnma", "property": "effective masses", "method": {"name": "r²SCAN without spin–orbit coupling or phonons, as the bare bands' conductivity masses, averaged over each edge's carriers at 300 K", "program": "The DFT code and BoltzTraP2 26.3.1"}, "notes": ["A carrier's mass is the harmonic mean over directions.", "The distance to the next band is the least at one k-point, among the states within 0.1 eV of the edge.", "The remaining notes are on the crystal's structure and ground state.", "The gap of an oxide of Zn, Cd, In or tetravalent Sn in r²SCAN is often half the real one."], "caution": "Some of these results are doubtful; see the notes after them.", "structure": {"cell": {"a": 11.366, "b": 3.294, "c": 5.156}, "sites": [["Zn", "4c", 0.0451, 0.25, 0.206], ["Zn", "4c", 0.2088, 0.25, 0.6845], ["O", "4c", 0.0443, 0.25, 0.7865], ["O", "4c", 0.2103, 0.25, 0.299]], "relaxed_in": "r²SCAN", "starting_structure": "a calculated one from the Alexandria database"}, "values": {"electron_mass_mₑ": 0.22, "electron_masses_by_direction_mₑ": {"along b": 0.2, "along a": 0.2, "along c": 0.25}, "electron_density_of_states_mass_mₑ": 0.21, "effective_density_of_conduction_states_at_300_K_per_cm3": 2.4e+18, "conduction_bottom_at": "Γ", "distance_to_the_next_conduction_band_eV": 1.98, "hole_mass_mₑ": 1.4, "hole_masses_by_direction_mₑ": {"along b": 0.87, "along a": 1.2, "along c": 4.7}, "hole_density_of_states_mass_mₑ": 2.1, "effective_density_of_valence_states_at_300_K_per_cm3": 7.4e+19, "valence_top_at": "Γ", "distance_to_the_next_valence_band_eV": 0.0}, "measured": ["Measured on ZnO (hexagonal, P63mc): electron mass 0.27 m_e (300 K).", "Measured on ZnO (P63mc): electron mass 0.28 m_e (single crystal, in the basal plane, bare mass, magnetic field parallel to c, cyclotron resonance).", "Measured on ZnO (wurtzite, P63mc): electron mass 0.28 m_e (along c, 300 K).", "Measured on ZnO (wurtzite, P63mc): electron mass 0.27 m_e.", "Measured on ZnO (P63mc): hole mass 0.59 m_e (overall value).", "Measured on ZnO (wurtzite, P63mc): hole mass 0.59 m_e (in the basal plane, B valence band).", "Measured on ZnO (wurtzite, P63mc): hole mass 0.59 m_e (along c, 300 K).", "Measured on ZnO (wurtzite, P63mc): hole mass 0.59 m_e (single value).", "Measured on ZnO (P63mc): hole mass 0.59 m_e (in the basal plane, polaron mass).", "Measured on ZnO (wurtzite, P63mc): hole mass 0.59 m_e (along c, A valence band).", "Measured on ZnO (wurtzite, P63mc): hole mass 0.59 m_e (in the basal plane, A valence band).", "Measured on ZnO (wurtzite, P63mc): hole mass 0.59 m_e (along c, B valence band)."], "ground_state": {"method": "r²SCAN", "program": "dft", "energy_above_hull_meV_per_atom": 48, "magnetic_order": "none"}, "notes_on_the_results": {"notes": ["The gap of these bands, 1.28 eV, is well under HSE06's with spin–orbit coupling, 2.56, so a light band's mass is probably too light.", "The remaining notes are on the crystal's structure and ground state.", "The crystal lies 48 meV per atom above another structure of this formula, a measured one (COD 2300450) in space group P6_3mc."], "on_the_method": {"known_error": "These bands' gap is far from HSE06's, which our tests don't cover, and a light band's mass can then be off by a factor of two or more."}}, "run_times": {"this_property": ["r²SCAN single point with band energies (16 atoms, 48 k-points, bands at 64 k-points): 15 s on 4 vCPUs (AMD EPYC).", "r²SCAN single point with band energies, 5 runs (16 atoms, 48 k-points): from 9 s (bands at 249 k-points) to 12 s (bands at 141 k-points) on 16 vCPUs (AMD EPYC), summing to 51 s.", "BoltzTraP2, band interpolation and Boltzmann transport (16 atoms, 6 bands, 656 irreducible k-points): 34 s on 4 vCPUs (AMD EPYC).", "Together these used 17 vCPU-minutes."]}}